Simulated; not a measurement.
{"fragment": "CH2CHC", "formula": "C3H3", "face": "NiSi(010)", "about": "Part of a network of reactions for the thermal atomic layer deposition of NiSi on itself. The slab was cut from the crystal at rev-vdW-DF2's lattice (a = 5.156, b = 3.364, c = 5.600 Å), and is 6.7 Å thick, with its lowest 40% of atoms held and Ni and Si outermost. In rev-vdW-DF2 its surface energy is 16% above that of the lowest face that was tried, (111), at chemical potentials midway between those of the film's equilibria with its two neighbouring solids. In rev-vdW-DF2's tests of this slab with Cl, CO and an adatom, a finer k-mesh than the energies' moved an energy of adsorption by up to 0.01 eV (0.9%), a wider cell (where the site was the same) by 0.05 eV (3.9%), and more held layers by 0.03 eV (2.3%), where the percentages are of those energies' mean size. Large adsorbates in the wide cell also shift the top atoms sideways, by up to 0.5 Å, which those tests don't cover. ", "method": "Plane-wave PAW DFT. rev-vdW-DF2 made the structures and vibrations, from starts that learned potentials proposed, and r²SCAN+rVV10, optB88-vdW and RPBE are single points on those structures. optB88-vdW is close kin to rev-vdW-DF2, so their agreement shows little, and RPBE has no dispersion, so it binds large fragments too weakly. A star marks what is adsorbed. Each fragment is alone in its cell on a clean face, where a film that grows is crowded and rough. Energies are electronic, with no zero-point energy unless they say so. The slab is Ni40Si40, with its lowest 32 atoms held, in a cell of 1.16 nm² by 22.5 Å, with a dipole correction. Its k-mesh is 2×2 shifted for structures and 3×3 shifted for energies, which are extrapolated from a Gaussian smearing of 0.2 eV. Each energy had a search for lower electronic states. rev-vdW-DF2's also tested for a magnet, and the other methods have spin only where it found one. Free molecules and solids were relaxed in rev-vdW-DF2 too, in cells and meshes of their own, and each method has one cutoff for them and the slab. Atoms count as bonded within 1.22 times the sum of their covalent radii plus 0.1 Å, and hollows of different stacking aren't told apart. Wavenumbers are with the slab held still, so by the reduced mass the stretch of a bond to one of its atoms is too low, by up to about half where that atom is much the lighter.", "search": "The learned potential PET-MAD relaxed 112 starts, which were made by docking it at random sites. It then tried 64 changes to the lowest. Another learned potential relaxed 144 more starts. DFT relaxed 3 of the proposed structures.", "known_errors": ["Against 9 binding energies of H, O and small molecules on Ru, Rh and Ir, derived from measurements, the mean absolute error was 0.33 eV (29% of the mean size) in rev-vdW-DF2, 0.49 (43%) in r²SCAN+rVV10, 0.33 (29%) in optB88-vdW and 0.29 (25%) in RPBE. In rev-vdW-DF2, all of them were too strong. RPBE's error is mostly that of NH₃ and two alkanes, which it binds too weakly or not at all. In rev-vdW-DF2, 7 differences between them of over 0.2 eV (0.61 on average) were 25% off, and 100% had the right sign. So rev-vdW-DF2 missed our pass mark (0.2 eV and 25%, with differences under 50% off and 85% right in sign). Trends between faces are barely tested. No measured case had a halogen, a precursor or a large ligand, or was on Mo or a compound.", "A random 75 early fragments were searched again, about three times as hard and from another seed. In rev-vdW-DF2 that found a state over 0.1 eV lower (3% of a mean formation energy) in 6 of them, by at most 0.8 eV. The larger ones among them had had about 50 to 65 starts on PET-MAD, where later ones have 112."], "first_starts_that_became_something_else_on_PET-MAD": {"cyclo[CCH2CH]*": 3, "CH2CCH*": 1}, "formation_energy_eV": {"reaction": "3 CH4(g) → CH2CHC* + 4.5 H2(g)", "rev-vdW-DF2": 2.44, "r²SCAN+rVV10": 2.58, "optB88-vdW": 2.43, "RPBE": 3.46, "range": "1.03 eV, 38% of their mean size (0.15 eV without RPBE)", "signs": "agree"}, "in_rev-vdW-DF2": {"bonded": "C to 1 Ni and 2 Si; C to 1 Ni; C to 1 Si", "bonds_to_the_slab_Å": {"C1–Si(s)": [1.9, 1.91], "C1–Ni(s)": [2.23], "C2–Ni(s)": [2.24], "C4–Si(s)": [1.96]}, "own_bonds_Å": {"C1–C2": 1.4, "C2–H3": 1.1, "C2–C4": 1.52, "C4–H5": 1.1, "C4–H6": 1.1}, "bader_charge_e": -1.94, "bader_charges_e": {"C1": -1.36, "C2": -0.09, "H3": 0.05, "C4": -0.59, "H5": 0.02, "H6": 0.03}, "work_function_eV": {"clean": 5.01, "with_it": 4.67}, "d_band_centre_of_the_bonded_atoms_when_clean_eV": -1.77, "largest_move_of_a_slab_atom_Å": 0.2, "poses_and_their_eV_above_it_on_the_structures_mesh": [["C to 1 Ni and 2 Si; C to 1 Ni; C to 1 Si", 0.0], ["C to 1 Ni and 2 Si; C to 1 Ni (×2)", 0.35], ["C to 1 Ni and 2 Si; C to 1 Si (×2)", 0.41]], "structure_Å": "C1 0.00 0.00 0.90; C2 0.78 0.88 1.66; H3 1.56 0.50 2.34; C4 0.40 2.34 1.82; H5 -0.66 2.44 2.13; H6 1.03 2.83 2.57; Si(s) 0.52 -1.68 0.16; Si(s) -1.44 0.78 -0.08; Ni(s) 2.03 0.11 -0.04; Si(s) 0.70 3.29 0.13"}, "run_times": ["a search for a fragment's poses with the learned potential PET-MAD (86 atoms): 348 s on 16 vCPUs (AMD EPYC).", "relaxations with a learned potential, and not DFT (86 atoms): 31 s on one shared H100.", "rev-vdW-DF2 relaxation of a slab, 4 runs (80 to 86 atoms): 40 to 98 s each on 16 vCPUs (AMD EPYC, Intel Xeon).", "rev-vdW-DF2 single point on a slab, with a search for lower electronic states, 3 runs (80 to 86 atoms): 25 to 352 s each on 16 vCPUs (AMD EPYC, Intel Xeon).", "r²SCAN+rVV10 single point on a slab, with a search for lower electronic states, 2 runs (80 to 86 atoms): 212 to 243 s each on 16 vCPUs (AMD EPYC, Intel Xeon).", "optB88-vdW single point on a slab, with a search for lower electronic states, 2 runs (80 to 86 atoms): 44 to 48 s each on 16 vCPUs (AMD EPYC, Intel Xeon).", "RPBE single point on a slab, with a search for lower electronic states, 2 runs (80 to 86 atoms): 28 to 47 s each on 16 vCPUs (AMD EPYC).", "rev-vdW-DF2 force constants of an adsorbate by finite differences in the DFT code (86 atoms): 524 s on 16 vCPUs (AMD EPYC)."]}